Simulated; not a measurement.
{"material": "amorphous SiO₂/largely crystalline HfO₂ with an oxide layer of 50% Ca and 50% Mg, at 10.9×10¹⁴ cations/cm²", "family": "thinner and thicker dipole layers between amorphous silica and largely crystalline hafnia", "design": {"dopant": "Ca", "codopant": "Mg", "share": 50, "cations": 12}, "added_cations_1e14_per_cm2": {"Ca": 5.44, "Mg": 5.44}, "method": "Learned potentials made this structure. NEP89 quenched the two films, and PET-MAD relaxed them, and then, with every mass set to 25 u, melted the middle of the stack at 5000 K, held it at 3200 K for 4.5 ps, cooled it to 1400 K in 9 ps and then to 100 K, and relaxed it. r²SCAN at 500 eV (PAW, Γ point, dipole correction) then relaxed it for up to 12 steps, towards 0.12 eV/Å. Atoms tagged 0 stayed where the potentials put them, and those tagged 2 moved as one body. The undoped stacks' and crystalline oxides' values were calculated beforehand in the DFT code, with the same PAW files. A threshold shift is the vacuum step of a blank, which is the same stack with a layer of HfO₂, less this stack's. The blank's layer has as many cations as this one. What HSE06 adds to the blank is taken from a blank with eight. No cell was tested for whether bonds still join the silica to the hafnia.", "check_against_measurements": "At this dose the method failed its check. With La, Al and Y, mean shifts from the blank were 0.37 V off, where predicting no shift gives 0.29, though the three came out in the measured order. From the stack with no layer, which wasn't the check's zero, they were 0.20 V off. The measured values were interpolated or scaled from other doses, and the other elements and quantities are unchecked at this one. No measured shift was compared for Ca. Measured with Mg alone, in other stacks: −0.2 V (Ritzenthaler et al., ICICDT 2015) and −0.5 V (Sato et al., VLSI Symposium 2008), both at unknown doses.", "limits": "There is no silicon channel, gate metal or fixed charge, and the layer was put at the interface by hand. The potentials have no explicit long-range electrostatics. PET-MAD's energies favour large dipoles more than r²SCAN's do, so it probably exaggerates differences between layers. The slab's free faces can set its gap. The melt's height is fixed by an assumed volume for each oxide, which the added thickness mostly repeats.", "note": "This is one small glass. Its step scatters from glass to glass by 0.6 to 1.2 V, depending on the layer, so only the mean of many is a prediction. A state's shares are as the DFT code divides it among the atoms, and another division would give other shares.", "zero_of_the_shifts": "The blank only adds HfO₂ to HfO₂, which should shift nothing, yet its vacuum step lies 0.41 ± 0.05 V from that of the stack with no layer, for an unknown cause. So the zero of these shifts is unsure by about that much, and those from the blank were mostly more negative than the measured ones.", "threshold_shift_of_all_cells_V": {"mean": -1.0, "standard_error": 0.08, "cells": 127, "mean_from_the_stack_with_no_layer": -0.579}, "r2SCAN": {"vacuum_step_hafnia_less_silica_eV": 0.13, "slab_gap_eV": 3.778, "highest_filled_state_shares": {"O": 0.95, "Si": 0.0, "Hf": 0.04, "Ca": 0.0, "Mg": 0.0}, "lowest_empty_state_shares": {"O": 0.61, "Si": 0.08, "Hf": 0.07, "Ca": 0.18, "Mg": 0.07}, "threshold_shift_V": -1.367, "largest_force_left_eV_per_angstrom": 0.184, "dopants": {"Ca": {"effective_coordination_number": 4.17, "oxygen_bond_angstrom": 2.329, "share_of_its_oxygens_on_Si": 0.58, "share_of_its_oxygens_on_Hf": 0.54}, "Mg": {"effective_coordination_number": 4.33, "oxygen_bond_angstrom": 2.02, "share_of_its_oxygens_on_Si": 0.39, "share_of_its_oxygens_on_Hf": 0.7}}, "Si_O_Si_bridges": 41, "oxygens_on_one_Si": 14, "O_O_bonds": 0}, "structure_from_the_learned_potentials": {"cell_angstrom": [10.5, 10.5, 29.0], "elements": "O Si O O Si Si O O O O O Si O Si O Si O O Si O O O O Si Si O Si O Si O Si O O O Si Si O O Si O O O Si O Si O Si Si Si O O O Si Si O O O Si O O O O O O O Si O O O O O O O O O Hf Hf O O O O O O O O Hf O O O O O O O Hf O O O O O O Hf Hf O O O O Hf O Hf Hf O O O Hf Hf O O O O Hf O O O Hf O Hf O O O Hf Hf Hf O Hf O Hf O Hf Hf Hf Hf O O Hf Ca O Ca O Mg O Mg Ca O Mg Mg O Ca Mg O O Mg O Ca O O O O Ca", "tags": "100000110010011000101101101111001010101110010001001100001110001000001010212211122222122112221212211112211111122111121221112122222222221111221111111111111111111111111111", "positions_angstrom": [[8.841, 9.507, 9.658], [5.124, 1.172, 6.229], [5.323, 3.706, 8.567], [8.865, 1.651, 5.932], [7.66, 2.62, 6.451], [10.136, 1.412, 6.902], [7.62, 0.258, 12.856], [3.398, 0.248, 10.664], [8.237, 4.099, 6.198], [4.528, 6.225, 8.573], [1.858, 7.952, 12.045], [8.641, 9.618, 8.059], [7.549, 8.554, 5.207], [10.069, 4.199, 14.108], [6.67, 3.679, 12.32], [0.167, 6.698, 8.593], [8.772, 8.165, 7.357], [3.753, 8.69, 9.034], [2.738, 9.956, 9.423], [9.89, 0.076, 7.78], [8.564, 3.45, 10.278], [9.315, 5.043, 15.304], [0.75, 8.021, 7.797], [0.72, 6.875, 11.667], [10.158, 10.21, 10.372], [2.434, 0.303, 8.092], [6.749, 7.17, 11.193], [8.945, 8.861, 14.206], [1.929, 4.131, 10.852], [3.261, 4.123, 9.874], [5.025, 7.752, 8.617], [9.002, 6.321, 5.388], [5.802, 1.765, 10.269], [10.246, 2.674, 7.93], [8.58, 9.472, 12.766], [6.013, 2.256, 8.764], [9.962, 9.795, 11.925], [3.163, 4.462, 7.169], [9.914, 2.792, 9.579], [2.349, 2.999, 11.889], [4.747, 1.906, 12.958], [3.552, 1.296, 5.848], [1.809, 5.321, 6.867], [0.58, 3.758, 10.082], [9.44, 5.14, 6.417], [1.423, 5.681, 8.42], [2.34, 0.419, 6.483], [7.993, 4.281, 11.565], [8.935, 7.883, 5.748], [7.305, 10.165, 7.334], [1.196, 9.713, 10.048], [9.112, 4.237, 12.769], [4.047, 4.688, 8.561], [1.264, 8.144, 6.248], [5.156, 1.198, 7.867], [0.493, 4.634, 6.147], [6.221, 7.853, 9.762], [5.459, 3.368, 13.434], [10.06, 1.312, 10.211], [9.471, 5.82, 7.894], [0.996, 1.225, 6.077], [10.416, 8.448, 5.344], [10.111, 6.691, 12.76], [2.024, 6.709, 6.001], [6.22, 2.295, 5.739], [6.49, 9.203, 6.286], [7.465, 2.416, 8.055], [5.609, 8.139, 7.141], [0.011, 7.026, 10.155], [2.268, 9.375, 5.96], [1.781, 5.565, 11.559], [5.518, 10.246, 5.551], [4.507, 4.965, 23.743], [1.177, 0.905, 17.479], [6.992, 10.214, 21.975], [8.467, 3.214, 23.362], [4.075, 5.646, 18.137], [7.532, 7.563, 16.026], [0.785, 1.676, 20.122], [1.742, 3.211, 21.976], [4.509, 8.463, 23.74], [6.989, 3.215, 21.98], [9.714, 3.223, 21.775], [4.51, 1.464, 23.74], [3.211, 4.195, 19.384], [5.877, 4.965, 22.27], [4.467, 10.216, 21.783], [5.548, 6.901, 12.165], [8.946, 0.724, 19.33], [1.742, 6.711, 21.979], [2.067, 1.459, 23.79], [9.762, 1.466, 23.728], [6.227, 1.536, 20.068], [0.628, 4.962, 22.262], [7.228, 9.826, 17.558], [7.321, 8.465, 23.791], [2.066, 4.959, 23.792], [2.372, 10.083, 15.689], [0.467, 4.96, 20.105], [5.8, 8.574, 20.167], [7.446, 10.006, 19.549], [0.631, 8.46, 22.259], [4.463, 6.716, 21.784], [1.105, 4.754, 14.314], [3.122, 6.964, 19.234], [10.123, 9.118, 17.669], [0.882, 5.268, 16.431], [8.343, 5.463, 19.198], [9.88, 6.835, 19.495], [0.632, 1.46, 22.259], [7.322, 1.463, 23.79], [8.282, 8.171, 19.641], [4.788, 0.629, 15.991], [0.891, 1.119, 15.414], [1.406, 3.396, 19.337], [2.067, 8.462, 23.79], [0.508, 8.469, 20.141], [6.991, 6.714, 21.98], [1.744, 10.212, 21.974], [3.665, 0.494, 14.347], [0.701, 3.683, 17.523], [10.399, 6.47, 17.578], [9.76, 4.966, 23.736], [4.941, 3.058, 19.528], [9.762, 8.463, 23.731], [8.468, 6.712, 23.363], [4.462, 3.22, 21.785], [9.714, 6.715, 21.774], [7.32, 4.964, 23.793], [3.212, 3.21, 23.369], [8.468, 10.213, 23.36], [5.879, 1.464, 22.268], [9.718, 10.215, 21.774], [3.214, 10.21, 23.366], [2.458, 10.055, 19.267], [3.783, 8.666, 19.769], [3.867, 1.908, 18.242], [8.764, 9.236, 16.331], [3.214, 6.71, 23.369], [5.88, 8.465, 22.268], [3.207, 0.215, 17.442], [1.718, 0.671, 13.557], [5.856, 4.812, 20.174], [0.352, 10.325, 19.118], [5.702, 10.314, 11.666], [10.188, 2.629, 14.465], [8.301, 6.742, 13.931], [4.288, 4.476, 13.487], [3.96, 2.15, 11.062], [7.674, 8.325, 11.942], [5.986, 8.363, 17.098], [8.038, 1.769, 14.445], [9.445, 0.495, 15.656], [2.57, 3.51, 13.778], [4.713, 2.618, 16.37], [5.792, 6.653, 17.977], [7.603, 5.518, 17.057], [6.789, 6.652, 19.789], [2.824, 5.657, 16.602], [6.148, 3.092, 14.881], [2.13, 9.824, 12.201], [7.676, 5.812, 11.082], [8.326, 3.191, 19.99], [4.061, 9.516, 13.11], [5.405, 3.937, 17.711], [4.384, 9.119, 17.924], [2.774, 2.323, 15.334], [3.601, 6.806, 12.986]]}, "structure_after_r2SCAN": {"cell_angstrom": [10.5, 10.5, 29.0], "elements": "O Si O O Si Si O O O O O Si O Si O Si O O Si O O O O Si Si O Si O Si O Si O O O Si Si O O Si O O O Si O Si O Si Si Si O O O Si Si O O O Si O O O O O O O Si O O O O O O O O O Hf Hf O O O O O O O O Hf O O O O O O O Hf O O O O O O Hf Hf O O O O Hf O Hf Hf O O O Hf Hf O O O O Hf O O O Hf O Hf O O O Hf Hf Hf O Hf O Hf O Hf Hf Hf Hf O O Hf Ca O Ca O Mg O Mg Ca O Mg Mg O Ca Mg O O Mg O Ca O O O O Ca", "tags": "100000110010011000101101101111001010101110010001001100001110001000001010212211122222122112221212211112211111122111121221112122222222221111221111111111111111111111111111", "positions_angstrom": [[8.84, 9.521, 9.655], [5.124, 1.172, 6.229], [5.323, 3.706, 8.567], [8.865, 1.651, 5.932], [7.66, 2.62, 6.451], [10.136, 1.412, 6.902], [7.648, 0.229, 12.812], [3.402, 0.25, 10.643], [8.237, 4.099, 6.198], [4.528, 6.225, 8.573], [1.922, 7.947, 11.972], [8.641, 9.618, 8.059], [7.549, 8.554, 5.207], [10.129, 4.058, 14.017], [6.715, 3.688, 12.217], [0.167, 6.698, 8.593], [8.772, 8.165, 7.357], [3.753, 8.69, 9.034], [2.737, 9.95, 9.421], [9.89, 0.076, 7.78], [8.573, 3.448, 10.195], [9.374, 4.844, 15.217], [0.75, 8.021, 7.797], [0.768, 6.875, 11.64], [10.171, 10.208, 10.369], [2.434, 0.303, 8.092], [6.796, 7.151, 11.15], [8.93, 8.827, 14.169], [1.941, 4.113, 10.83], [3.264, 4.119, 9.852], [5.025, 7.752, 8.617], [9.002, 6.321, 5.388], [5.821, 1.743, 10.254], [10.246, 2.674, 7.93], [8.595, 9.434, 12.732], [6.013, 2.256, 8.764], [9.989, 9.773, 11.916], [3.163, 4.462, 7.169], [9.934, 2.784, 9.572], [2.364, 2.948, 11.822], [4.81, 1.88, 12.9], [3.552, 1.296, 5.848], [1.809, 5.321, 6.867], [0.593, 3.761, 10.06], [9.44, 5.14, 6.417], [1.423, 5.681, 8.42], [2.34, 0.419, 6.483], [8.048, 4.278, 11.496], [8.935, 7.883, 5.748], [7.305, 10.165, 7.334], [1.195, 9.705, 10.022], [9.21, 4.209, 12.647], [4.047, 4.688, 8.561], [1.264, 8.144, 6.248], [5.156, 1.198, 7.867], [0.493, 4.634, 6.147], [6.237, 7.853, 9.732], [5.551, 3.333, 13.347], [10.082, 1.31, 10.214], [9.471, 5.82, 7.894], [0.996, 1.225, 6.077], [10.416, 8.448, 5.344], [10.192, 6.696, 12.755], [2.024, 6.709, 6.001], [6.22, 2.295, 5.739], [6.49, 9.203, 6.286], [7.465, 2.416, 8.055], [5.609, 8.139, 7.141], [0.02, 7.034, 10.148], [2.268, 9.375, 5.96], [1.816, 5.557, 11.516], [5.518, 10.246, 5.551], [4.849, 4.339, 23.592], [1.426, 0.747, 17.548], [7.333, 9.588, 21.824], [8.808, 2.588, 23.211], [4.307, 5.198, 18.212], [7.823, 7.273, 16.023], [1.072, 1.107, 20.017], [2.084, 2.585, 21.825], [4.851, 7.837, 23.588], [7.33, 2.589, 21.829], [10.056, 2.597, 21.624], [4.852, 0.838, 23.589], [3.455, 3.762, 19.373], [6.218, 4.339, 22.119], [4.809, 9.59, 21.632], [5.598, 6.857, 12.115], [9.22, 0.236, 19.275], [2.084, 6.085, 21.828], [2.409, 0.833, 23.639], [10.103, 0.84, 23.577], [6.37, 0.882, 19.93], [0.97, 4.336, 22.11], [7.453, 9.496, 17.526], [7.663, 7.839, 23.64], [2.408, 4.333, 23.64], [2.439, 9.997, 15.64], [0.69, 4.184, 19.822], [6.128, 8.019, 20.009], [7.727, 9.505, 19.524], [0.973, 7.834, 22.108], [4.805, 6.09, 21.633], [1.186, 4.604, 14.19], [3.424, 6.645, 19.17], [10.502, 8.834, 17.428], [1.19, 4.869, 16.319], [8.611, 4.945, 18.963], [10.214, 6.144, 19.4], [0.974, 0.834, 22.108], [7.664, 0.837, 23.639], [8.63, 7.661, 19.457], [4.885, 0.528, 15.943], [0.988, 1.144, 15.546], [1.841, 2.555, 18.893], [2.409, 7.836, 23.639], [0.791, 7.854, 19.992], [7.332, 6.088, 21.829], [2.086, 9.586, 21.822], [3.707, 0.429, 14.306], [0.872, 3.132, 17.13], [10.844, 6.081, 17.51], [10.102, 4.34, 23.585], [5.215, 2.566, 19.468], [10.104, 7.837, 23.58], [8.809, 6.086, 23.212], [4.804, 2.594, 21.634], [10.056, 6.089, 21.623], [7.662, 4.338, 23.642], [3.554, 2.584, 23.218], [8.81, 9.587, 23.209], [6.221, 0.838, 22.117], [10.059, 9.589, 21.623], [3.556, 9.584, 23.215], [2.654, 9.57, 19.101], [4.105, 8.337, 19.665], [3.766, 1.581, 18.336], [8.972, 9.028, 16.3], [3.556, 6.084, 23.218], [6.222, 7.839, 22.117], [3.424, -0.14, 17.359], [1.795, 0.682, 13.578], [6.123, 4.307, 20.033], [0.564, 9.725, 19.12], [5.733, 10.298, 11.645], [10.239, 2.483, 14.336], [8.404, 6.632, 13.94], [4.361, 4.426, 13.398], [3.985, 2.119, 11.04], [7.71, 8.309, 11.882], [6.295, 7.94, 17.135], [8.13, 1.608, 14.513], [9.592, 0.408, 15.747], [2.676, 3.385, 13.688], [4.8, 2.506, 16.19], [6.028, 6.182, 17.88], [7.687, 5.025, 16.895], [7.113, 6.14, 19.644], [3.121, 5.125, 16.614], [6.27, 3.058, 14.776], [2.138, 9.821, 12.209], [7.736, 5.809, 11.003], [9.0, 2.709, 19.732], [4.098, 9.486, 13.028], [5.636, 3.444, 17.648], [4.69, 8.827, 17.812], [2.942, 2.289, 15.278], [3.64, 6.734, 12.882]]}, "run_times": ["melt and quench of 2 cells with the learned potential PET-MAD, 64 runs (168 atoms): 3,122 to 6,261 s each on 4 vCPUs (AMD EPYC, Intel Xeon).", "r²SCAN relaxation, 127 runs (168 atoms): 114 to 1,164 s each on 16 vCPUs (AMD EPYC, Intel Xeon).", "HSE06 single point, 4 runs (168 atoms): 612 to 856 s each on 16 vCPUs (AMD EPYC, Intel Xeon)."]}